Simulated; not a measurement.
{"formula": "SrCaF5", "space_group": "P4/mmm", "property": "orbital make-up of the electronic states", "method": {"name": "r²SCAN, with Löwdin's projections of the states", "program": "our DFT code", "known_error": "In our tests on 61 crystals, our DFT code and VASP agreed within 0.05 eV on a centre and 1 point on a share nine times in ten, but another choice of orbitals often changes a share by 10 to 60% of itself, and typically moves a centre by 0.1 eV, or by 0.3 for an early metal's d and 0.7 for a metal's p."}, "notes": ["Our DFT code projects the states on free atoms' orbitals, made orthogonal by Löwdin's method, and our own script averages over energy, so counts and shares are approximate.", "A shell's centre is the mean energy of the middle 80% of its filled states, over all its element's atoms, and its marks are the means around their 10% and 90% points. Its count includes its share of the bonds, so a formally empty shell has one too.", "What a shell has below the lowest energy that is counted, as in the 2s bands of N, O and F, is left out, so its count can be short.", "Energies are from the Fermi level, and states are counted down to −12 eV. A shell may have gaps between its marks, so its centre is a mean and needn't be a level. Weight in a distant band can pull a mark far out, and the centre too.", "Densities of states are of both spins, and are converged to about 5%, except beside narrow peaks and in dips. Those at the Fermi level are averaged over about 0.1 eV, so beside a steep edge they take in its tail.", "The rest of the states lies in shells that aren't named, such as most elements' outer s, or in no orbital, as between the atoms. Most metals' empty p shells aren't projected on, so their neighbours' counts and shares take in part of that weight.", "The empty d shells of Sr and Ca are projected on for the shares, and not for the counts.", "The d shells of Sr and Ca are wide enough to take in part of the neighbours' states, so their weight at the Fermi level can be too high.", "The remaining notes are on the crystal's structure and ground state.", "r²SCAN can give a metal moments that are too large, or that the real one lacks, and can choose the wrong order."], "caution": "Some of these results are doubtful; see the notes after them.", "values": {"filled_shells": {"F 2p": {"electrons_per_atom": 5.6, "centre_eV": -1.31, "lower_mark_eV": -2.8, "upper_mark_eV": -0.3}}, "states_at_the_fermi_level_per_eV_per_atom": 0.13, "mean_states_per_eV_per_atom_in_ranges_from_the_fermi_level": {"−1.5 to 0 eV": 1.62, "−0.3 to 0 eV": 1.11, "0 to 0.3 eV": 0.13, "0 to 1.5 eV": 0.095}, "shares_at_the_fermi_level_percent": {"F 2p": 99, "the rest": 1}, "states_at_the_fermi_level_per_eV_per_atom_of_its_element": {"Sr 4d": 0.003, "Ca 3d": 0.003, "F 2p": 0.17}}, "structure": {"cell": {"a": 3.925, "c": 5.961}, "sites": [["Sr", "1a", 0, 0, 0], ["Ca", "1d", 0.5, 0.5, 0.5], ["F", "1c", 0.5, 0.5, 0], ["F", "4i", 0, 0.5, 0.2773]], "relaxed_in": "r²SCAN", "starting_structure": "a calculated one from the Alexandria database"}, "ground_state": {"method": "r²SCAN", "program": "our DFT code", "energy_above_hull_meV_per_atom": 88, "magnetic_order": "ferromagnetic", "kind_of_order_is_decided_in_this_method": false}, "notes_on_the_results": {"notes": ["Averaged over about 0.1 eV, the curve that gives the ranges' means has 0.324 at its own Fermi level, so the figures at the Fermi level depend much on how the states are smeared and sampled.", "Within 1.5 eV of the Fermi level the density of states, per eV and atom and averaged over about 0.1 eV, is highest (2.33) at −0.50 eV. It stays above half of that from −1.93 to −0.18 eV, which reaches beyond those 1.5 eV. Within 1.5 eV of the Fermi level it is lowest (0.000) at the upper end of that range.", "The remaining notes are on the crystal's structure and ground state.", "The magnetic order is undecided, since the lowest states are too close to rank with confidence.", "The crystal's carriers and moments are those of holes in its anions' p bands. A functional without exact exchange spreads such holes too far, and so can a hybrid on the same symmetric structure. A real crystal would probably trap them, on single anions or in bonds between two, and not be a magnetic metal."]}, "run_times": {"this_property": ["Our DFT code, r²SCAN single point with density of states, 2 runs (7 atoms, 486 k-points, 3,179-point k-mesh for the density of states, spin-polarised): 10 to 17 s each on 16 vCPUs (AMD EPYC).", "Of these, the runs added for the analysis of the shells (methods run: r²SCAN) used 4.5 vCPU-minutes.", "Of these, the runs added for the analysis of the Fermi level (methods run: r²SCAN) used 2.7 vCPU-minutes.", "A calculation may also rest on runs that weren't added for it."]}}